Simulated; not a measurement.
{"material": "Pt₂Si on 4H-SiC(0001)", "family": "contacts to silicon carbide", "design": {"semiconductor": "4H-SiC", "face": "(0001)", "contact": "Pt2Si"}, "name": "Pt₂Si on 4H-SiC(0001)", "semiconductor": "4H-SiC", "semiconductor_face": "(0001)", "contact": "Pt2Si", "contact_structure": "ThH₂ type", "contact_space_group": "I4/mmm", "spin": "none, so any magnetic order is left out", "terminating_element": null, "segregated_element": null, "method": "Periodic cells of alternating semiconductor and contact, each with two interfaces and its own orientation of the contact, which takes the strain. The learned potential PET-MAD chose each cell's endings and arrangement. Our DFT code then relaxed all but the semiconductor's middle in r²SCAN (PAW, 480 eV). A barrier joins r²SCAN's Fermi level to the bulk's HSE06 band edges through the electrostatic potential in that middle, with spin–orbit coupling in the valence edge. It is the named face's, and the interface energy is the mean of that face's and the opposite one's. The interface energy is against the bulk semiconductor and the strained contact, whose strain energy is the learned potential's, at the chemical potentials given, and against the pure element for any added atoms. A relaxation has settled once its forces are under 0.12 eV/Å and the next step promises under 0.03 eV, or once they are under 0.35 eV/Å and two steps have gained under 0.03 eV.", "check_against_measurements": {"summary": "This method failed its comparison with measurements on such contacts. Against 8 published barriers of cleanly laid or reacted contacts on bare 6H-SiC, it was 0.39 eV off (root mean square), and 0.18 eV too high on average. Seven more, on oxygen-covered 3C-SiC, were 0.71 eV too low. Over all 15, the difference between two contacts was 0.51 eV off, which is worse than the 0.41 eV of predicting none, and had the right sign in only 12 of 23 pairs that differ by 0.2 eV or more. Most compounds, and interface energies, are unchecked. The calculated gaps are 0.11 to 0.14 eV under the measured ones in Hara's thesis (Kyoto University). So these values are this method's, and aren't known to be a real contact's.", "properties": {}}, "notes": ["on this polar face the barrier is rough, as the potential's slope in the semiconductor's middle is followed in a straight line to the face", "every interface is clean and at 0 K; the search lets the outer 3 to 4 Å of each crystal mix, which for a reactive metal can take up most or all of the contact, as that may be only 11 Å thick", "the search is short and can miss the lowest arrangement, and the barriers have no image lowering or band bending", "the k-mesh is shifted to leave out the zone's centre, so states at a band's very edge aren't sampled; a negative barrier means that the Fermi level lies in the band, and its size is rough", "VASP supplied the band edges' small steps from the k-mesh to the true extrema, and the spin–orbit shift", "the search could add or remove outer atoms, so the element that meets the contact needn't be the one that usually ends this face"], "caution": "Some of these results are doubtful; see the notes after them.", "electron_barrier_eV": 1.71, "hole_barrier_eV": 1.42, "hse06_band_gap_eV": 3.14, "interface_energy_J_per_m2": 1.48, "values_are": "means over the cells", "cells_without_a_result": 0, "barrier_standard_error_eV": 0.21, "barrier_standard_error_is": "from these cells' scatter", "chemical_potentials_against_the_elements_eV": {"Si": -0.36, "C": -0.36, "Pt": -0.98}, "cells": [{"contact_face": "(101)", "contact_strains_percent": [3.2, -1.4], "area_angstrom2": 57.4, "formula": "C63Pt36Si86", "electron_barrier_eV": 1.43, "hole_barrier_eV": 1.71, "interface_energy_J_per_m2": 1.41, "rough_electron_barrier_at_the_opposite_face_eV": 1.49, "k_mesh": [4, 4, 1], "largest_force_eV_per_angstrom": 0.047, "relaxation_settled": true, "thickest_mixed_layer_angstrom": 0.0, "contact_atoms": 52, "contact_atoms_over_3.6_angstrom_from_the_semiconductors": 36, "structure_from_the_learned_potential": {"lattice_angstrom": [[-1.538, 7.991, 0.0], [-6.152, -5.327, 0.0], [-0.756, -2.2, 39.18]], "species": ["Pt", "Pt", "Pt", "Pt", "Si", "Si", "Si", "Si", "Pt", "Pt", "Pt", "Pt", "Pt", "Pt", "Pt", "Pt", "Si", "Si", "Si", "Si", "Si", "Si", "Si", "C", "C", "C", "C", "C", "C", "C", "Si", "Si", "Si", "Si", "Si", "Si", "Si", "C", "C", "C", "C", "C", "C", "C", "Si", "Si", "Si", "Si", "Si", "Si", "Si", "C", "C", "C", "C", "C", "C", "C", "Si", "Si", "Si", "Si", "Si", "Si", "Si", "C", "C", "C", "C", "C", "C", "C", "Si", "Si", "Si", "Si", "Si", "Si", "Si", "C", "C", "C", "C", "C", "C", "C", "Si", "Si", "Si", "Si", "Si", "Si", "Si", "C", "C", "C", "C", "C", "C", "C", "Si", "Si", "Si", "Si", "Si", "Si", "Si", "C", "C", "C", "C", "C", "C", "C", "Si", "Si", "Si", "Si", "Si", "Si", "Si", "C", "C", "C", "C", "C", "C", "C", "Si", "Si", "Si", "Si", "Si", "Si", "Si", "C", "C", "C", "C", "C", "C", "C", "Si", "Si", "Si", "Si", "Si", "Si", "Si", "Pt", "Pt", "Pt", "Pt", "Si", "Si", "Si", "Si", "Pt", "Pt", "Pt", "Pt", "Pt", "Pt", "Pt", "Pt", "Si", "Si", "Si", "Si", "Pt", "Pt", "Pt", "Pt", "Pt", "Pt", "Pt", "Pt", "Si", "Si", "Si", "Si", "Pt", "Pt", "Pt", "Pt"], "cartesian_positions_angstrom": [[-3.826, 3.968, -16.968], [-6.956, 1.311, -16.97], [-6.153, -2.642, -16.969], [-3.084, -0.01, -16.967], [-6.156, 3.544, -16.136], [-3.054, 6.201, -16.087], [-5.408, -0.472, -16.087], [-2.319, 2.24, -16.088], [-4.693, 1.727, -15.437], [-0.771, 0.517, -15.442], [-3.78, -2.273, -15.436], [-1.544, 4.43, -15.295], [-6.156, 3.549, -13.679], [-4.909, -0.594, -13.626], [-2.674, 1.877, -13.628], [-1.65, -1.293, -13.626], [-5.099, -2.59, -12.358], [-4.307, 3.04, -12.359], [-7.516, 2.202, -12.357], [-3.078, -0.004, -12.307], [-2.926, 4.98, -12.143], [-1.318, 2.962, -12.144], [-6.528, 0.034, -12.142], [-4.63, -2.656, -10.476], [-4.599, 2.668, -10.476], [-1.541, 7.971, -10.475], [-3.078, -0.003, -10.429], [-1.542, 2.681, -10.302], [-3.059, 5.318, -10.302], [-6.169, -0.014, -10.301], [-4.63, 4.442, -9.797], [-6.142, 1.785, -9.796], [-6.149, -3.569, -9.797], [-1.527, -0.889, -9.786], [-3.084, 1.783, -9.786], [-4.62, -0.901, -9.786], [-1.539, 4.438, -9.647], [-6.146, 1.786, -7.893], [-6.145, -3.565, -7.894], [-4.628, 4.437, -7.894], [-1.535, -0.879, -7.89], [-3.087, 1.772, -7.89], [-4.607, -0.898, -7.89], [-1.539, 4.438, -7.8], [-1.54, 0.891, -7.253], [-3.071, -1.778, -7.253], [-4.617, 0.882, -7.253], [-6.152, 3.55, -7.243], [-1.534, 6.228, -7.234], [-3.091, 3.546, -7.234], [-6.142, -1.789, -7.234], [-1.539, 0.892, -5.356], [-3.084, 3.548, -5.344], [-6.145, -1.782, -5.344], [-1.536, 6.223, -5.344], [-3.071, -1.777, -5.356], [-4.616, 0.884, -5.356], [-6.151, 3.551, -5.35], [-6.151, -3.555, -4.722], [-1.538, 4.439, -4.727], [-4.61, -0.891, -4.724], [-6.149, 1.776, -4.722], [-1.538, -0.884, -4.724], [-3.079, 1.773, -4.724], [-4.616, 4.44, -4.722], [-6.152, -3.552, -2.836], [-1.538, 4.44, -2.836], [-4.614, -0.888, -2.836], [-6.152, 1.776, -2.836], [-1.538, -0.888, -2.836], [-3.076, 1.776, -2.836], [-4.614, 4.44, -2.836], [-4.614, -2.664, -2.205], [-6.152, 0.0, -2.205], [-3.076, 0.0, -2.205], [-4.614, 2.664, -2.205], [0.0, 0.0, -2.205], [-1.538, 2.664, -2.205], [-3.076, 5.327, -2.205], [-4.614, -2.664, -0.312], [-6.152, 0.0, -0.312], [-3.076, 0.0, -0.312], [-4.614, 2.664, -0.312], [0.0, 0.0, -0.312], [-1.538, 2.664, -0.312], [-3.076, 5.327, -0.312], [-6.152, -3.552, 0.312], [-1.538, 4.44, 0.312], [-4.614, -0.888, 0.312], [-6.152, 1.776, 0.312], [-1.538, -0.888, 0.312], [-3.076, 1.776, 0.312], [-4.614, 4.44, 0.312], [-6.152, -3.552, 2.199], [-1.538, 4.44, 2.199], [-4.614, -0.888, 2.199], [-6.152, 1.776, 2.199], [-1.538, -0.888, 2.199], [-3.076, 1.776, 2.199], [-4.614, 4.44, 2.199], [-1.538, 0.888, 2.83], [-3.076, 3.552, 2.83], [-6.152, -1.776, 2.83], [-1.538, 6.215, 2.83], [-3.076, -1.776, 2.83], [-4.614, 0.888, 2.83], [-6.152, 3.552, 2.83], [-1.54, 0.885, 4.722], [-3.071, 3.554, 4.731], [-6.154, -1.772, 4.731], [-1.538, 6.212, 4.731], [-3.077, -1.771, 4.722], [-4.609, 0.889, 4.722], [-6.151, 3.553, 4.729], [-6.16, -3.552, 5.342], [-1.538, 4.44, 5.371], [-4.615, -0.884, 5.349], [-6.146, 1.77, 5.343], [-1.539, -0.89, 5.35], [-3.072, 1.776, 5.349], [-4.609, 4.449, 5.342], [-6.132, 1.762, 7.229], [-4.609, 4.467, 7.228], [-6.176, -3.558, 7.228], [-3.078, 1.779, 7.243], [-4.613, -0.889, 7.243], [-1.535, -0.883, 7.244], [-1.537, 4.442, 7.285], [-4.641, -2.675, 7.831], [-4.611, 2.696, 7.83], [-7.664, 2.65, 7.831], [-3.076, 0.002, 7.874], [-6.136, -0.007, 7.906], [-1.554, 2.658, 7.906], [-3.075, 5.348, 7.906], [-4.702, -2.706, 9.7], [-4.609, 2.764, 9.7], [-7.608, 2.614, 9.702], [-3.077, 0.003, 9.778], [-6.105, -0.028, 9.844], [-1.588, 2.641, 9.844], [-3.074, 5.387, 9.844], [-6.026, 1.77, 10.406], [-4.671, 4.556, 10.407], [-6.222, -3.653, 10.407], [-4.558, -0.988, 10.427], [-3.193, 1.782, 10.427], [-1.478, -0.784, 10.429], [-1.539, 4.444, 10.489], [-3.887, -2.17, 12.496], [-4.551, 1.795, 12.497], [-0.788, 0.391, 12.498], [-1.538, 4.444, 12.81], [-6.884, 1.336, 13.179], [-3.861, 4.033, 13.182], [-6.169, -2.687, 13.184], [-3.075, 0.006, 13.251], [-6.149, 3.556, 14.083], [-5.33, -0.449, 14.151], [-2.34, 2.186, 14.152], [-3.092, 6.269, 14.152], [-6.901, 1.335, 15.706], [-6.161, -2.673, 15.707], [-3.853, 4.018, 15.708], [-3.074, 0.005, 15.775], [-2.306, 2.229, 16.537], [-5.383, -0.439, 16.537], [-3.072, 6.222, 16.538], [-6.149, 3.559, 16.513], [-1.539, 4.447, 17.336], [-4.612, 1.792, 17.345], [-0.753, 0.444, 17.346], [-3.856, -2.221, 17.348], [-2.301, 2.228, 18.981], [-5.382, -0.438, 18.982], [-3.076, 6.226, 18.982], [-6.144, 3.56, 18.978], [-0.761, 0.459, 19.794], [-3.843, -2.211, 19.802], [-1.54, 4.448, 19.791], [-4.606, 1.783, 19.794], [-6.148, -2.652, 20.606], [-3.068, 0.008, 20.605], [-6.915, 1.34, 20.594], [-3.844, 4.003, 20.605]]}, "structure_relaxed_in_r2scan": {"lattice_angstrom": [[-1.538, 7.991, 0.0], [-6.152, -5.327, 0.0], [-0.769, -2.22, 39.138]], "species": ["Pt", "Pt", "Pt", "Pt", "Si", "Si", "Si", "Si", "Pt", "Pt", "Pt", "Pt", "Pt", "Pt", "Pt", "Pt", "Si", "Si", "Si", "Si", "Si", "Si", "Si", "C", "C", "C", "C", "C", "C", "C", "Si", "Si", "Si", "Si", "Si", "Si", "Si", "C", "C", "C", "C", "C", "C", "C", "Si", "Si", "Si", "Si", "Si", "Si", "Si", "C", "C", "C", "C", "C", "C", "C", "Si", "Si", "Si", "Si", "Si", "Si", "Si", "C", "C", "C", "C", "C", "C", "C", "Si", "Si", "Si", "Si", "Si", "Si", "Si", "C", "C", "C", "C", "C", "C", "C", "Si", "Si", "Si", "Si", "Si", "Si", "Si", "C", "C", "C", "C", "C", "C", "C", "Si", "Si", "Si", "Si", "Si", "Si", "Si", "C", "C", "C", "C", "C", "C", "C", "Si", "Si", "Si", "Si", "Si", "Si", "Si", "C", "C", "C", "C", "C", "C", "C", "Si", "Si", "Si", "Si", "Si", "Si", "Si", "C", "C", "C", "C", "C", "C", "C", "Si", "Si", "Si", "Si", "Si", "Si", "Si", "Pt", "Pt", "Pt", "Pt", "Si", "Si", "Si", "Si", "Pt", "Pt", "Pt", "Pt", "Pt", "Pt", "Pt", "Pt", "Si", "Si", "Si", "Si", "Pt", "Pt", "Pt", "Pt", "Pt", "Pt", "Pt", "Pt", "Si", "Si", "Si", "Si", "Pt", "Pt", "Pt", "Pt"], "cartesian_positions_angstrom": [[-3.809, 3.987, -16.96], [-6.948, 1.326, -16.967], [-6.136, -2.62, -16.964], [-3.07, 0.005, -16.942], [-6.149, 3.558, -16.154], [-3.046, 6.204, -16.059], [-5.401, -0.45, -16.061], [-2.299, 2.258, -16.071], [-4.684, 1.756, -15.445], [-0.755, 0.523, -15.45], [-3.782, -2.271, -15.434], [-1.528, 4.439, -15.296], [-6.148, 3.561, -13.688], [-4.927, -0.607, -13.62], [-2.68, 1.861, -13.625], [-1.624, -1.278, -13.62], [-5.108, -2.586, -12.353], [-4.303, 3.032, -12.357], [-7.504, 2.215, -12.35], [-3.086, -0.022, -12.317], [-2.936, 4.982, -12.143], [-1.32, 2.945, -12.144], [-6.527, 0.051, -12.134], [-4.633, -2.657, -10.467], [-4.598, 2.665, -10.466], [-1.54, 7.968, -10.463], [-3.08, -0.007, -10.434], [-1.54, 2.68, -10.3], [-3.061, 5.309, -10.299], [-6.176, -0.014, -10.294], [-4.632, 4.439, -9.793], [-6.142, 1.782, -9.788], [-6.15, -3.571, -9.79], [-1.531, -0.895, -9.789], [-3.082, 1.779, -9.788], [-4.623, -0.9, -9.785], [-1.542, 4.434, -9.644], [-6.148, 1.786, -7.886], [-6.147, -3.565, -7.887], [-4.631, 4.437, -7.889], [-1.538, -0.882, -7.889], [-3.087, 1.77, -7.888], [-4.61, -0.896, -7.887], [-1.541, 4.436, -7.799], [-1.542, 0.888, -7.254], [-3.075, -1.777, -7.254], [-4.617, 0.883, -7.253], [-6.154, 3.55, -7.241], [-1.537, 6.227, -7.237], [-3.094, 3.544, -7.237], [-6.143, -1.788, -7.236], [-1.541, 0.89, -5.354], [-3.086, 3.547, -5.345], [-6.147, -1.783, -5.344], [-1.538, 6.222, -5.344], [-3.073, -1.778, -5.354], [-4.618, 0.883, -5.354], [-6.153, 3.55, -5.346], [-6.152, -3.555, -4.724], [-1.539, 4.438, -4.73], [-4.612, -0.891, -4.726], [-6.151, 1.776, -4.723], [-1.539, -0.886, -4.726], [-3.08, 1.773, -4.726], [-4.617, 4.439, -4.723], [-6.152, -3.552, -2.836], [-1.538, 4.44, -2.836], [-4.614, -0.888, -2.836], [-6.152, 1.776, -2.836], [-1.538, -0.888, -2.836], [-3.076, 1.776, -2.836], [-4.614, 4.44, -2.836], [-4.614, -2.664, -2.205], [-6.152, 0.0, -2.205], [-3.076, 0.0, -2.205], [-4.614, 2.664, -2.205], [0.0, 0.0, -2.205], [-1.538, 2.664, -2.205], [-3.076, 5.327, -2.205], [-4.614, -2.664, -0.312], [-6.152, 0.0, -0.312], [-3.076, 0.0, -0.312], [-4.614, 2.664, -0.312], [0.0, 0.0, -0.312], [-1.538, 2.664, -0.312], [-3.076, 5.327, -0.312], [-6.152, -3.552, 0.312], [-1.538, 4.44, 0.312], [-4.614, -0.888, 0.312], [-6.152, 1.776, 0.312], [-1.538, -0.888, 0.312], [-3.076, 1.776, 0.312], [-4.614, 4.44, 0.312], [-6.152, -3.552, 2.199], [-1.538, 4.44, 2.199], [-4.614, -0.888, 2.199], [-6.152, 1.776, 2.199], [-1.538, -0.888, 2.199], [-3.076, 1.776, 2.199], [-4.614, 4.44, 2.199], [-1.538, 0.888, 2.83], [-3.076, 3.552, 2.83], [-6.152, -1.776, 2.83], [-1.538, 6.215, 2.83], [-3.076, -1.776, 2.83], [-4.614, 0.888, 2.83], [-6.152, 3.552, 2.83], [-1.542, 0.886, 4.72], [-3.073, 3.555, 4.73], [-6.154, -1.772, 4.729], [-1.538, 6.213, 4.73], [-3.076, -1.77, 4.72], [-4.609, 0.887, 4.72], [-6.152, 3.553, 4.73], [-6.163, -3.551, 5.343], [-1.537, 4.441, 5.37], [-4.614, -0.885, 5.35], [-6.145, 1.768, 5.343], [-1.539, -0.888, 5.349], [-3.074, 1.777, 5.35], [-4.609, 4.451, 5.344], [-6.131, 1.761, 7.225], [-4.608, 4.467, 7.226], [-6.177, -3.557, 7.225], [-3.081, 1.779, 7.242], [-4.611, -0.891, 7.243], [-1.534, -0.88, 7.241], [-1.537, 4.442, 7.283], [-4.641, -2.68, 7.832], [-4.615, 2.698, 7.832], [-7.66, 2.651, 7.83], [-3.076, 0.003, 7.878], [-6.132, -0.009, 7.91], [-1.558, 2.657, 7.909], [-3.073, 5.353, 7.908], [-4.692, -2.712, 9.702], [-4.615, 2.76, 9.703], [-7.607, 2.621, 9.699], [-3.076, 0.003, 9.775], [-6.1, -0.033, 9.846], [-1.594, 2.642, 9.846], [-3.067, 5.394, 9.843], [-6.04, 1.768, 10.404], [-4.655, 4.545, 10.404], [-6.218, -3.64, 10.398], [-4.549, -0.994, 10.422], [-3.201, 1.778, 10.425], [-1.476, -0.775, 10.42], [-1.537, 4.444, 10.478], [-3.896, -2.153, 12.521], [-4.539, 1.786, 12.533], [-0.789, 0.381, 12.521], [-1.545, 4.44, 12.802], [-6.882, 1.327, 13.181], [-3.868, 4.034, 13.155], [-6.169, -2.684, 13.188], [-3.075, -0.001, 13.26], [-6.154, 3.552, 14.097], [-5.343, -0.445, 14.162], [-2.325, 2.174, 14.157], [-3.097, 6.258, 14.155], [-6.908, 1.339, 15.713], [-6.151, -2.67, 15.713], [-3.852, 4.001, 15.699], [-3.074, 0.002, 15.787], [-2.307, 2.221, 16.533], [-5.381, -0.449, 16.536], [-3.079, 6.212, 16.53], [-6.146, 3.552, 16.514], [-1.541, 4.444, 17.324], [-4.614, 1.793, 17.343], [-0.75, 0.446, 17.342], [-3.851, -2.229, 17.345], [-2.297, 2.227, 18.97], [-5.381, -0.44, 18.961], [-3.072, 6.216, 18.96], [-6.146, 3.553, 18.973], [-0.765, 0.456, 19.777], [-3.84, -2.209, 19.794], [-1.534, 4.445, 19.77], [-4.599, 1.783, 19.779], [-6.14, -2.65, 20.574], [-3.067, 0.001, 20.57], [-6.915, 1.335, 20.554], [-3.847, 4.005, 20.572]]}}, {"contact_face": "(110)", "contact_strains_percent": [3.2, -4.5], "area_angstrom2": 32.8, "formula": "C32Pt19Si44", "electron_barrier_eV": 2.12, "hole_barrier_eV": 1.01, "interface_energy_J_per_m2": 1.54, "rough_electron_barrier_at_the_opposite_face_eV": 0.99, "k_mesh": [6, 4, 1], "largest_force_eV_per_angstrom": 0.104, "relaxation_settled": true, "thickest_mixed_layer_angstrom": 0.0, "contact_atoms": 27, "contact_atoms_over_3.6_angstrom_from_the_semiconductors": 18, "structure_from_the_learned_potential": {"lattice_angstrom": [[0.0, 5.327, 0.0], [-6.152, 0.0, 0.0], [-3.113, -1.189, 35.087]], "species": ["Pt", "Pt", "Pt", "Pt", "Si", "Si", "Pt", "Pt", "Pt", "Si", "Si", "Si", "Si", "C", "C", "C", "C", "Si", "Si", "Si", "Si", "C", "C", "C", "C", "Si", "Si", "Si", "Si", "C", "C", "C", "C", "Si", "Si", "Si", "Si", "C", "C", "C", "C", "Si", "Si", "Si", "Si", "C", "C", "C", "C", "Si", "Si", "Si", "Si", "C", "C", "C", "C", "Si", "Si", "Si", "Si", "C", "C", "C", "C", "Si", "Si", "Si", "Si", "C", "C", "C", "C", "Si", "Si", "Si", "Si", "Pt", "Pt", "Pt", "Pt", "Si", "Si", "Pt", "Pt", "Pt", "Pt", "Si", "Si", "Pt", "Pt", "Pt", "Pt", "Si", "Si"], "cartesian_positions_angstrom": [[-0.778, 2.723, -14.032], [-3.821, 2.724, -14.015], [-3.834, 0.068, -14.024], [-0.706, 0.053, -14.004], [-2.309, 4.095, -12.734], [-5.361, 1.464, -12.729], [-1.251, 2.502, -11.23], [-3.411, 0.328, -11.203], [-0.069, 5.202, -11.044], [-1.884, 4.367, -9.806], [-5.759, 1.815, -9.718], [-4.582, 4.158, -9.72], [-3.177, 2.115, -9.704], [-1.585, 4.434, -7.91], [-6.113, 1.766, -7.876], [-3.061, 1.795, -7.854], [-4.623, 4.434, -7.855], [-1.526, 0.886, -7.279], [-0.022, 3.555, -7.261], [-4.589, 0.879, -7.226], [-3.089, 3.556, -7.196], [-6.163, 3.553, -5.364], [-1.531, 0.885, -5.374], [-3.079, 3.553, -5.328], [-4.607, 0.885, -5.344], [-4.621, 4.438, -4.715], [-6.152, 1.776, -4.726], [-1.539, 4.443, -4.718], [-3.069, 1.772, -4.717], [-4.614, 4.44, -2.836], [-6.152, 1.776, -2.836], [-1.538, 4.44, -2.836], [-3.076, 1.776, -2.836], [-3.076, 5.327, -2.205], [-4.614, 2.664, -2.205], [0.0, 0.0, -2.205], [-1.538, 2.664, -2.205], [-3.076, 5.327, -0.312], [-4.614, 2.664, -0.312], [0.0, 0.0, -0.312], [-1.538, 2.664, -0.312], [-4.614, 4.44, 0.312], [-6.152, 1.776, 0.312], [-1.538, 4.44, 0.312], [-3.076, 1.776, 0.312], [-4.614, 4.44, 2.199], [-6.152, 1.776, 2.199], [-1.538, 4.44, 2.199], [-3.076, 1.776, 2.199], [-6.152, 3.552, 2.83], [-1.538, 0.888, 2.83], [-3.076, 3.552, 2.83], [-4.614, 0.888, 2.83], [-6.15, 3.55, 4.723], [-1.538, 0.887, 4.723], [-3.074, 3.556, 4.724], [-4.614, 0.892, 4.724], [-4.615, 4.443, 5.348], [-6.156, 1.775, 5.355], [-1.532, 4.439, 5.355], [-3.073, 1.78, 5.348], [-3.073, 1.782, 7.229], [-4.615, 4.444, 7.229], [-1.527, 4.44, 7.243], [-0.011, 1.775, 7.243], [-3.07, 5.328, 7.852], [-4.618, 2.663, 7.852], [-6.145, 5.332, 7.894], [-1.544, 2.669, 7.895], [-3.065, 5.322, 9.721], [-4.624, 2.658, 9.72], [-1.563, 2.678, 9.811], [-6.127, 0.014, 9.811], [-4.575, 4.414, 10.395], [-3.113, 1.751, 10.396], [-1.539, 4.477, 10.445], [-6.149, 1.813, 10.444], [-4.218, 3.994, 12.69], [-3.474, 1.33, 12.691], [-1.393, 4.818, 12.779], [-0.144, 2.153, 12.774], [-2.26, 2.903, 13.962], [-5.436, 0.237, 13.965], [-3.86, 1.518, 15.462], [-3.846, 4.18, 15.459], [-0.759, 4.213, 15.482], [-0.799, 1.548, 15.46], [-2.326, 0.193, 16.847], [-5.381, 2.858, 16.846], [-0.781, 4.171, 18.277], [-3.857, 1.526, 18.272], [-0.771, 1.508, 18.249], [-3.848, 4.189, 18.273], [-2.308, 2.837, 19.658], [-5.393, 0.179, 19.652]]}, "structure_relaxed_in_r2scan": {"lattice_angstrom": [[0.0, 5.327, 0.0], [-6.152, 0.0, 0.0], [-3.118, -1.216, 35.149]], "species": ["Pt", "Pt", "Pt", "Pt", "Si", "Si", "Pt", "Pt", "Pt", "Si", "Si", "Si", "Si", "C", "C", "C", "C", "Si", "Si", "Si", "Si", "C", "C", "C", "C", "Si", "Si", "Si", "Si", "C", "C", "C", "C", "Si", "Si", "Si", "Si", "C", "C", "C", "C", "Si", "Si", "Si", "Si", "C", "C", "C", "C", "Si", "Si", "Si", "Si", "C", "C", "C", "C", "Si", "Si", "Si", "Si", "C", "C", "C", "C", "Si", "Si", "Si", "Si", "C", "C", "C", "C", "Si", "Si", "Si", "Si", "Pt", "Pt", "Pt", "Pt", "Si", "Si", "Pt", "Pt", "Pt", "Pt", "Si", "Si", "Pt", "Pt", "Pt", "Pt", "Si", "Si"], "cartesian_positions_angstrom": [[-0.765, 2.734, -14.012], [-3.81, 2.738, -14.005], [-3.803, 0.08, -14.031], [-0.726, 0.065, -13.975], [-2.31, 4.11, -12.654], [-5.345, 1.45, -12.699], [-1.25, 2.478, -11.236], [-3.467, 0.364, -11.184], [-0.107, 5.155, -11.047], [-1.94, 4.337, -9.805], [-5.743, 1.784, -9.751], [-4.553, 4.176, -9.707], [-3.176, 2.146, -9.707], [-1.588, 4.427, -7.916], [-6.103, 1.766, -7.894], [-3.059, 1.8, -7.853], [-4.621, 4.437, -7.842], [-1.523, 0.883, -7.299], [-0.02, 3.555, -7.266], [-4.588, 0.88, -7.225], [-3.087, 3.554, -7.188], [-6.163, 3.549, -5.365], [-1.528, 0.885, -5.382], [-3.078, 3.552, -5.32], [-4.605, 0.885, -5.34], [-4.62, 4.438, -4.716], [-6.15, 1.775, -4.728], [-1.538, 4.444, -4.721], [-3.066, 1.772, -4.72], [-4.614, 4.44, -2.836], [-6.152, 1.776, -2.836], [-1.538, 4.44, -2.836], [-3.076, 1.776, -2.836], [-3.076, 5.327, -2.205], [-4.614, 2.664, -2.205], [0.0, 0.0, -2.205], [-1.538, 2.664, -2.205], [-3.076, 5.327, -0.312], [-4.614, 2.664, -0.312], [0.0, 0.0, -0.312], [-1.538, 2.664, -0.312], [-4.614, 4.44, 0.312], [-6.152, 1.776, 0.312], [-1.538, 4.44, 0.312], [-3.076, 1.776, 0.312], [-4.614, 4.44, 2.199], [-6.152, 1.776, 2.199], [-1.538, 4.44, 2.199], [-3.076, 1.776, 2.199], [-6.152, 3.552, 2.83], [-1.538, 0.888, 2.83], [-3.076, 3.552, 2.83], [-4.614, 0.888, 2.83], [-6.15, 3.55, 4.718], [-1.539, 0.886, 4.718], [-3.074, 3.555, 4.72], [-4.615, 0.892, 4.72], [-4.616, 4.444, 5.347], [-6.157, 1.776, 5.352], [-1.532, 4.44, 5.352], [-3.074, 1.78, 5.347], [-3.074, 1.781, 7.225], [-4.614, 4.445, 7.225], [-1.527, 4.442, 7.238], [-0.011, 1.779, 7.238], [-3.071, 5.33, 7.851], [-4.618, 2.667, 7.849], [-6.142, 5.336, 7.888], [-1.547, 2.672, 7.888], [-3.067, 5.328, 9.72], [-4.623, 2.663, 9.718], [-1.562, 2.68, 9.804], [-6.126, 0.014, 9.803], [-4.577, 4.417, 10.391], [-3.112, 1.754, 10.394], [-1.538, 4.474, 10.425], [-6.15, 1.809, 10.421], [-4.233, 3.991, 12.695], [-3.464, 1.329, 12.696], [-1.415, 4.819, 12.759], [-0.125, 2.156, 12.75], [-2.247, 2.912, 13.925], [-5.447, 0.249, 13.926], [-3.89, 1.482, 15.494], [-3.823, 4.144, 15.484], [-0.761, 4.242, 15.496], [-0.794, 1.577, 15.464], [-2.326, 0.204, 16.869], [-5.385, 2.869, 16.875], [-0.787, 4.176, 18.327], [-3.85, 1.538, 18.325], [-0.769, 1.512, 18.293], [-3.838, 4.198, 18.328], [-2.309, 2.827, 19.73], [-5.382, 0.192, 19.705]]}}, {"contact_face": "(112)", "contact_strains_percent": [0.5, -4.5], "area_angstrom2": 65.5, "formula": "C72Pt43Si100", "electron_barrier_eV": 1.59, "hole_barrier_eV": 1.55, "interface_energy_J_per_m2": 1.5, "rough_electron_barrier_at_the_opposite_face_eV": 1.55, "k_mesh": [6, 2, 1], "largest_force_eV_per_angstrom": 0.073, "relaxation_settled": true, "thickest_mixed_layer_angstrom": 0.7, "contact_atoms": 64, "contact_atoms_over_3.6_angstrom_from_the_semiconductors": 42, "structure_from_the_learned_potential": {"lattice_angstrom": [[0.0, 5.327, 0.0], [-12.303, 0.0, 0.0], [5.026, -0.667, 39.622]], "species": ["Si", "Pt", "Pt", "Si", "Pt", "Si", "Pt", "Pt", "Pt", "Si", "Si", "Si", "Pt", "Pt", "Pt", "Pt", "Pt", "Pt", "Si", "Si", "Si", "Si", "Si", "Si", "C", "C", "C", "C", "C", "C", "C", "C", "Si", "Si", "Si", "Si", "Si", "Si", "Si", "Si", "C", "C", "C", "C", "C", "C", "C", "C", "Si", "Si", "Si", "Si", "Si", "Si", "Si", "Si", "C", "C", "C", "C", "C", "C", "C", "C", "Si", "Si", "Si", "Si", "Si", "Si", "Si", "Si", "C", "C", "C", "C", "C", "C", "C", "C", "Si", "Si", "Si", "Si", "Si", "Si", "Si", "Si", "C", "C", "C", "C", "C", "C", "C", "C", "Si", "Si", "Si", "Si", "Si", "Si", "Si", "Si", "C", "C", "C", "C", "C", "C", "C", "C", "Si", "Si", "Si", "Si", "Si", "Si", "Si", "Si", "C", "C", "C", "C", "C", "C", "C", "C", "Si", "Si", "Si", "Si", "Si", "Si", "Si", "Si", "C", "C", "C", "C", "C", "C", "C", "C", "Si", "Si", "Si", "Si", "Si", "Si", "Si", "Si", "C", "C", "C", "C", "C", "C", "C", "C", "Si", "Si", "Si", "Si", "Si", "Si", "Si", "Si", "Pt", "Pt", "Pt", "Pt", "Pt", "Pt", "Pt", "Si", "Si", "Si", "Si", "Pt", "Pt", "Pt", "Pt", "Si", "Si", "Pt", "Pt", "Si", "Pt", "Pt", "Pt", "Si", "Si", "Si", "Pt", "Pt", "Pt", "Pt", "Pt", "Pt", "Si", "Si", "Si", "Pt", "Pt", "Pt", "Pt", "Pt", "Pt", "Si", "Si", "Si", "Pt", "Pt", "Pt"], "cartesian_positions_angstrom": [[-7.393, 4.417, -16.037], [-5.406, 0.433, -16.106], [-9.424, 3.209, -16.164], [-11.464, 4.508, -16.041], [-1.2, 3.212, -16.107], [-3.223, 4.507, -15.95], [-9.409, 0.54, -16.081], [-5.319, 3.114, -15.974], [-1.188, 0.544, -15.948], [-0.469, 2.056, -14.235], [-5.704, 1.666, -14.1], [-9.361, 2.149, -14.059], [-11.084, 0.345, -13.862], [-7.757, 0.291, -13.852], [-4.267, 4.752, -13.729], [-2.925, 2.006, -13.564], [-7.45, 2.918, -12.601], [-11.254, 3.025, -12.587], [-9.31, 4.56, -12.275], [-4.794, 2.879, -12.277], [-6.202, 4.95, -12.236], [-2.605, 0.035, -12.236], [-0.203, 5.129, -12.124], [-1.39, 2.98, -12.121], [-9.246, 5.244, -10.475], [-7.685, 2.648, -10.416], [-4.61, 2.679, -10.411], [-6.151, 5.322, -10.407], [-10.798, 2.664, -10.407], [-3.033, 0.021, -10.381], [-1.543, 2.685, -10.298], [-0.005, 0.003, -10.289], [-9.244, 1.748, -9.934], [-6.175, 1.78, -9.811], [-7.704, 4.398, -9.778], [-4.597, 4.46, -9.778], [-3.079, 1.792, -9.755], [-10.765, 4.398, -9.744], [-12.281, 1.791, -9.737], [-1.534, 4.457, -9.657], [-9.232, 1.755, -7.954], [-6.149, 1.77, -7.907], [-4.608, 4.444, -7.891], [-7.69, 4.433, -7.892], [-3.084, 1.783, -7.87], [-10.762, 4.433, -7.861], [-12.303, 1.78, -7.849], [-1.542, 4.447, -7.809], [-7.7, 0.886, -7.279], [-9.225, 3.525, -7.27], [-6.154, 3.546, -7.263], [-10.752, 0.886, -7.254], [-4.621, 0.891, -7.247], [-3.084, 3.554, -7.221], [-1.538, 0.903, -7.216], [-12.293, 3.55, -7.214], [-12.301, 3.554, -5.331], [-1.54, 0.895, -5.333], [-9.224, 3.542, -5.364], [-10.76, 0.888, -5.352], [-6.15, 3.549, -5.363], [-7.691, 0.886, -5.369], [-3.081, 3.553, -5.337], [-4.616, 0.887, -5.353], [-10.757, 4.438, -4.727], [-12.297, 1.776, -4.72], [-7.69, 4.437, -4.736], [-9.224, 1.773, -4.729], [-4.62, 4.439, -4.723], [-6.157, 1.774, -4.731], [-1.538, 4.441, -4.718], [-3.081, 1.776, -4.718], [-10.765, 4.44, -2.836], [-12.303, 1.776, -2.836], [-7.69, 4.44, -2.836], [-9.227, 1.776, -2.836], [-4.614, 4.44, -2.836], [-6.152, 1.776, -2.836], [-1.538, 4.44, -2.836], [-3.076, 1.776, -2.836], [-9.227, 5.327, -2.205], [-10.765, 2.664, -2.205], [-6.152, 5.327, -2.205], [-7.69, 2.664, -2.205], [-3.076, 5.327, -2.205], [-4.614, 2.664, -2.205], [0.0, 0.0, -2.205], [-1.538, 2.664, -2.205], [-9.227, 5.327, -0.312], [-10.765, 2.664, -0.312], [-6.152, 5.327, -0.312], [-7.69, 2.664, -0.312], [-3.076, 5.327, -0.312], [-4.614, 2.664, -0.312], [0.0, 0.0, -0.312], [-1.538, 2.664, -0.312], [-10.765, 4.44, 0.312], [-12.303, 1.776, 0.312], [-7.69, 4.44, 0.312], [-9.227, 1.776, 0.312], [-4.614, 4.44, 0.312], [-6.152, 1.776, 0.312], [-1.538, 4.44, 0.312], [-3.076, 1.776, 0.312], [-10.765, 4.44, 2.199], [-12.303, 1.776, 2.199], [-7.69, 4.44, 2.199], [-9.227, 1.776, 2.199], [-4.614, 4.44, 2.199], [-6.152, 1.776, 2.199], [-1.538, 4.44, 2.199], [-3.076, 1.776, 2.199], [-12.303, 3.552, 2.83], [-1.538, 0.888, 2.83], [-9.227, 3.552, 2.83], [-10.765, 0.888, 2.83], [-6.152, 3.552, 2.83], [-7.69, 0.888, 2.83], [-3.076, 3.552, 2.83], [-4.614, 0.888, 2.83], [-12.3, 3.557, 4.723], [-1.537, 0.895, 4.718], [-9.225, 3.55, 4.729], [-10.762, 0.887, 4.724], [-6.152, 3.551, 4.731], [-7.69, 0.888, 4.732], [-3.076, 3.554, 4.727], [-4.616, 0.885, 4.728], [-10.761, 4.44, 5.352], [-12.297, 1.779, 5.337], [-7.69, 4.439, 5.358], [-9.229, 1.776, 5.359], [-4.614, 4.438, 5.356], [-6.152, 1.775, 5.356], [-1.536, 4.45, 5.336], [-3.079, 1.774, 5.344], [-1.532, 4.46, 7.218], [-12.297, 1.782, 7.219], [-3.078, 1.77, 7.234], [-7.692, 4.435, 7.25], [-6.15, 1.775, 7.25], [-10.76, 4.445, 7.244], [-9.236, 1.778, 7.254], [-4.613, 4.437, 7.255], [-1.532, 2.682, 7.804], [-12.293, 0.012, 7.863], [-6.159, 5.326, 7.88], [-7.694, 2.656, 7.883], [-4.609, 2.658, 7.879], [-3.069, 5.319, 7.876], [-10.777, 2.674, 7.88], [-9.225, 5.329, 7.89], [-1.537, 2.707, 9.656], [-6.169, 5.322, 9.77], [-12.278, 0.018, 9.757], [-7.701, 2.636, 9.778], [-9.216, 5.33, 9.79], [-4.591, 2.647, 9.8], [-10.811, 2.68, 9.797], [-3.06, 5.301, 9.797], [-3.001, 1.766, 10.328], [-0.077, 1.786, 10.38], [-4.639, 4.442, 10.414], [-9.275, 1.785, 10.421], [-6.146, 1.764, 10.435], [-7.69, 4.404, 10.44], [-1.478, 4.44, 10.429], [-10.749, 4.459, 10.465], [-1.717, 1.676, 12.392], [-5.072, 4.578, 12.724], [-7.743, 3.96, 12.736], [-9.714, 2.069, 12.735], [-5.856, 1.978, 12.777], [-0.982, 4.346, 12.777], [-10.376, 4.669, 12.81], [-3.108, 3.486, 13.115], [-11.865, 1.094, 13.218], [-7.83, 0.855, 13.316], [-3.723, 1.014, 13.382], [-12.284, 2.442, 15.16], [-8.15, 2.401, 15.263], [-4.108, 2.503, 15.255], [-12.18, 5.11, 15.31], [-10.223, 3.691, 15.282], [-6.183, 3.846, 15.261], [-4.091, 5.142, 15.435], [-8.261, 5.066, 15.415], [-1.95, 3.888, 15.346], [-6.207, 2.499, 17.352], [-10.331, 2.478, 17.395], [-2.098, 2.514, 17.354], [-4.159, 1.191, 17.396], [-8.276, 1.164, 17.379], [-12.357, 1.175, 17.312], [-6.215, 5.158, 17.4], [-10.322, 5.133, 17.416], [-2.083, 5.182, 17.394], [-4.238, 5.162, 19.434], [-8.351, 5.153, 19.457], [-0.135, 5.161, 19.448], [-2.184, 3.83, 19.43], [-6.304, 3.823, 19.435], [-10.403, 3.823, 19.478], [-4.249, 2.502, 19.437], [-8.356, 2.486, 19.44], [-0.142, 2.485, 19.441], [-2.256, 2.487, 21.475], [-6.405, 2.5, 21.477], [-10.493, 2.495, 21.533], [-0.221, 1.167, 21.534], [-4.338, 1.167, 21.48], [-8.446, 1.142, 21.523], [-2.3, 5.148, 21.495], [-6.378, 5.163, 21.497], [-10.482, 5.148, 21.568]]}, "structure_relaxed_in_r2scan": {"lattice_angstrom": [[0.0, 5.327, 0.0], [-12.303, 0.0, 0.0], [5.126, -0.62, 39.589]], "species": ["Si", "Pt", "Pt", "Si", "Pt", "Si", "Pt", "Pt", "Pt", "Si", "Si", "Si", "Pt", "Pt", "Pt", "Pt", "Pt", "Pt", "Si", "Si", "Si", "Si", "Si", "Si", "C", "C", "C", "C", "C", "C", "C", "C", "Si", "Si", "Si", "Si", "Si", "Si", "Si", "Si", "C", "C", "C", "C", "C", "C", "C", "C", "Si", "Si", "Si", "Si", "Si", "Si", "Si", "Si", "C", "C", "C", "C", "C", "C", "C", "C", "Si", "Si", "Si", "Si", "Si", "Si", "Si", "Si", "C", "C", "C", "C", "C", "C", "C", "C", "Si", "Si", "Si", "Si", "Si", "Si", "Si", "Si", "C", "C", "C", "C", "C", "C", "C", "C", "Si", "Si", "Si", "Si", "Si", "Si", "Si", "Si", "C", "C", "C", "C", "C", "C", "C", "C", "Si", "Si", "Si", "Si", "Si", "Si", "Si", "Si", "C", "C", "C", "C", "C", "C", "C", "C", "Si", "Si", "Si", "Si", "Si", "Si", "Si", "Si", "C", "C", "C", "C", "C", "C", "C", "C", "Si", "Si", "Si", "Si", "Si", "Si", "Si", "Si", "C", "C", "C", "C", "C", "C", "C", "C", "Si", "Si", "Si", "Si", "Si", "Si", "Si", "Si", "Pt", "Pt", "Pt", "Pt", "Pt", "Pt", "Pt", "Si", "Si", "Si", "Si", "Pt", "Pt", "Pt", "Pt", "Si", "Si", "Pt", "Pt", "Si", "Pt", "Pt", "Pt", "Si", "Si", "Si", "Pt", "Pt", "Pt", "Pt", "Pt", "Pt", "Si", "Si", "Si", "Pt", "Pt", "Pt", "Pt", "Pt", "Pt", "Si", "Si", "Si", "Pt", "Pt", "Pt"], "cartesian_positions_angstrom": [[-7.431, 4.363, -15.964], [-5.454, 0.421, -16.058], [-9.48, 3.186, -16.154], [-11.511, 4.473, -15.985], [-1.257, 3.185, -16.113], [-3.28, 4.485, -15.959], [-9.429, 0.515, -16.081], [-5.347, 3.098, -15.965], [-1.241, 0.514, -15.969], [-0.479, 2.034, -14.256], [-5.654, 1.67, -14.063], [-9.364, 2.16, -14.026], [-11.112, 0.346, -13.845], [-7.744, 0.323, -13.846], [-4.241, 4.704, -13.693], [-2.903, 2.041, -13.533], [-7.426, 2.946, -12.59], [-11.234, 3.017, -12.613], [-9.289, 4.603, -12.293], [-4.778, 2.862, -12.245], [-6.2, 4.956, -12.227], [-2.621, 0.082, -12.213], [-0.21, 5.079, -12.116], [-1.333, 2.927, -12.099], [-9.24, 5.253, -10.485], [-7.678, 2.654, -10.42], [-4.6, 2.682, -10.393], [-6.144, 5.326, -10.403], [-10.792, 2.664, -10.407], [-3.032, 0.028, -10.368], [-1.538, 2.69, -10.285], [-0.003, 0.004, -10.292], [-9.24, 1.752, -9.924], [-6.169, 1.782, -9.808], [-7.701, 4.406, -9.782], [-4.596, 4.463, -9.766], [-3.072, 1.797, -9.744], [-10.757, 4.401, -9.754], [-12.274, 1.79, -9.737], [-1.528, 4.463, -9.648], [-9.227, 1.761, -7.951], [-6.146, 1.775, -7.902], [-4.606, 4.448, -7.881], [-7.69, 4.44, -7.893], [-3.08, 1.784, -7.86], [-10.758, 4.438, -7.866], [-12.299, 1.781, -7.848], [-1.537, 4.448, -7.803], [-7.697, 0.891, -7.278], [-9.222, 3.532, -7.272], [-6.154, 3.551, -7.263], [-10.749, 0.889, -7.254], [-4.619, 0.894, -7.242], [-3.082, 3.555, -7.218], [-1.535, 0.905, -7.214], [-12.287, 3.553, -7.216], [-12.298, 3.555, -5.333], [-1.538, 0.896, -5.331], [-9.223, 3.543, -5.364], [-10.759, 0.889, -5.352], [-6.15, 3.551, -5.362], [-7.69, 0.888, -5.368], [-3.08, 3.553, -5.336], [-4.616, 0.888, -5.349], [-10.756, 4.44, -4.727], [-12.296, 1.778, -4.719], [-7.69, 4.439, -4.736], [-9.223, 1.774, -4.729], [-4.618, 4.44, -4.722], [-6.156, 1.776, -4.73], [-1.537, 4.442, -4.718], [-3.08, 1.777, -4.717], [-10.765, 4.44, -2.836], [-12.303, 1.776, -2.836], [-7.69, 4.44, -2.836], [-9.227, 1.776, -2.836], [-4.614, 4.44, -2.836], [-6.152, 1.776, -2.836], [-1.538, 4.44, -2.836], [-3.076, 1.776, -2.836], [-9.227, 5.327, -2.205], [-10.765, 2.664, -2.205], [-6.152, 5.327, -2.205], [-7.69, 2.664, -2.205], [-3.076, 5.327, -2.205], [-4.614, 2.664, -2.205], [0.0, 0.0, -2.205], [-1.538, 2.664, -2.205], [-9.227, 5.327, -0.312], [-10.765, 2.664, -0.312], [-6.152, 5.327, -0.312], [-7.69, 2.664, -0.312], [-3.076, 5.327, -0.312], [-4.614, 2.664, -0.312], [0.0, 0.0, -0.312], [-1.538, 2.664, -0.312], [-10.765, 4.44, 0.312], [-12.303, 1.776, 0.312], [-7.69, 4.44, 0.312], [-9.227, 1.776, 0.312], [-4.614, 4.44, 0.312], [-6.152, 1.776, 0.312], [-1.538, 4.44, 0.312], [-3.076, 1.776, 0.312], [-10.765, 4.44, 2.199], [-12.303, 1.776, 2.199], [-7.69, 4.44, 2.199], [-9.227, 1.776, 2.199], [-4.614, 4.44, 2.199], [-6.152, 1.776, 2.199], [-1.538, 4.44, 2.199], [-3.076, 1.776, 2.199], [-12.303, 3.552, 2.83], [-1.538, 0.888, 2.83], [-9.227, 3.552, 2.83], [-10.765, 0.888, 2.83], [-6.152, 3.552, 2.83], [-7.69, 0.888, 2.83], [-3.076, 3.552, 2.83], [-4.614, 0.888, 2.83], [-12.3, 3.555, 4.722], [-1.537, 0.893, 4.717], [-9.226, 3.55, 4.726], [-10.761, 0.888, 4.721], [-6.15, 3.55, 4.729], [-7.689, 0.886, 4.732], [-3.075, 3.551, 4.727], [-4.615, 0.883, 4.726], [-10.761, 4.441, 5.35], [-12.298, 1.777, 5.337], [-7.689, 4.436, 5.357], [-9.228, 1.776, 5.356], [-4.614, 4.436, 5.357], [-6.149, 1.774, 5.356], [-1.535, 4.448, 5.339], [-3.078, 1.771, 5.346], [-1.53, 4.455, 7.222], [-12.297, 1.779, 7.216], [-3.074, 1.766, 7.236], [-7.689, 4.432, 7.248], [-6.146, 1.77, 7.249], [-10.758, 4.444, 7.24], [-9.233, 1.776, 7.25], [-4.612, 4.432, 7.255], [-1.528, 2.677, 7.815], [-12.29, 0.011, 7.864], [-6.157, 5.321, 7.884], [-7.69, 2.651, 7.881], [-4.604, 2.653, 7.885], [-3.069, 5.314, 7.879], [-10.777, 2.674, 7.875], [-9.222, 5.327, 7.889], [-1.524, 2.7, 9.676], [-6.166, 5.314, 9.78], [-12.276, 0.018, 9.759], [-7.694, 2.629, 9.774], [-9.216, 5.326, 9.791], [-4.584, 2.641, 9.808], [-10.802, 2.681, 9.787], [-3.06, 5.297, 9.799], [-2.996, 1.759, 10.334], [-0.052, 1.783, 10.384], [-4.633, 4.434, 10.418], [-9.267, 1.781, 10.415], [-6.146, 1.756, 10.436], [-7.694, 4.395, 10.44], [-1.476, 4.438, 10.428], [-10.752, 4.453, 10.456], [-1.808, 1.616, 12.445], [-5.096, 4.525, 12.724], [-7.766, 3.954, 12.739], [-9.749, 2.087, 12.706], [-5.918, 1.937, 12.776], [-0.996, 4.323, 12.776], [-10.394, 4.696, 12.798], [-3.123, 3.469, 13.104], [-11.908, 1.102, 13.125], [-7.907, 0.85, 13.31], [-3.813, 0.987, 13.399], [-12.324, 2.424, 15.086], [-8.195, 2.413, 15.264], [-4.168, 2.524, 15.245], [-12.198, 5.104, 15.297], [-10.276, 3.657, 15.224], [-6.238, 3.875, 15.259], [-4.136, 5.158, 15.462], [-8.338, 5.076, 15.413], [-1.986, 3.911, 15.357], [-6.21, 2.511, 17.341], [-10.331, 2.491, 17.371], [-2.113, 2.532, 17.349], [-4.164, 1.22, 17.399], [-8.292, 1.166, 17.377], [-12.369, 1.198, 17.278], [-6.242, 5.168, 17.408], [-10.352, 5.141, 17.428], [-2.088, 5.198, 17.408], [-4.225, 5.167, 19.415], [-8.338, 5.162, 19.452], [-0.129, 5.162, 19.447], [-2.17, 3.82, 19.426], [-6.29, 3.832, 19.429], [-10.388, 3.826, 19.46], [-4.238, 2.509, 19.445], [-8.33, 2.495, 19.42], [-0.123, 2.484, 19.41], [-2.206, 2.492, 21.471], [-6.355, 2.506, 21.456], [-10.451, 2.503, 21.494], [-0.186, 1.173, 21.516], [-4.283, 1.166, 21.454], [-8.403, 1.151, 21.495], [-2.25, 5.145, 21.482], [-6.328, 5.167, 21.498], [-10.447, 5.159, 21.543]]}}], "notes_on_the_results": {"notes": ["the chemical potentials given are in the middle of the range that the two crystals allow; the search could add or remove atoms at those, as if from a reservoir, and the interface energy includes what that gained; had the two crystals been their only source, with pure elements left over, the same cells would give about 1.7 J/m², or less if those elements reacted in turn", "the learned potential has this contact's own cell up to 4% from r²SCAN's, so its choice of cells, and the strain energy that the interface energy rests on, are less sure"]}, "run_times": ["structure search with the learned potential PET-MAD, 3 runs (95 to 215 atoms): 564 to 1,230 s each on 16 vCPUs (AMD EPYC).", "r²SCAN relaxation in our DFT code, 3 runs (95 to 215 atoms): 110 to 529 s each on 16 vCPUs (Intel Xeon).", "r²SCAN single point in our DFT code (185 atoms): 757 s on 16 vCPUs (AMD EPYC).", "r²SCAN single point in our DFT code, 2 runs (95 to 215 atoms): 47 to 186 s each on 16 vCPUs (AMD EPYC)."]}